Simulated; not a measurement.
{"series": "A molecule breaks one of its bonds on a bare surface (the surface: bare In₀.₅Ga₀.₅As(110))", "what_changes": "the etchant", "about": "These values are gathered from the members' own records, and the series may have further members that aren't given here. A pair of members is compared in the methods that have both. The methods disagree on it if two put it in opposite orders, each by more than any stated margin, and it's otherwise too close to tell if one is within that margin. Signs are counted likewise. A percentage is null where the mean size is within the margin. Agreement between methods doesn't show that they're right.", "quantities": [{"quantity": "the barrier from the lowest earlier minimum on the surface to the saddle, in eV"}, {"quantity": "the largest rise on the whole way from the reactants to the products, any desorption included, in eV"}, {"quantity": "the saddle's energy from the gas, in eV"}, {"quantity": "the adsorption energy, in eV"}, {"quantity": "the reaction energy, in eV", "methods_and_checks": ["Plane-wave PAW DFT on slabs in VASP 6.6.1, with no zero-point terms. A learned potential proposed the structures, r²SCAN+rVV10 converged them, and any other method is a single point on those. This sort of step hasn't been checked against measurements. Where 17 saddles from the same search were set against experiments, mostly for small molecules on silicon and metals, r²SCAN+rVV10's energy from the gas was off by 0.38 eV on average (70% of their mean size), and too low in 16. These checks, and any counts of repeated searches, are from calculations in our DFT code, another code. The quickest 26 of 28 steps that were searched afresh in both codes had the same sort of outcome, though in one a search found only a part of the path. Their r²SCAN+rVV10 barriers and other energies differed by a mean 0.018 eV (under 2%), and by at most 0.05 eV but for two reaction energies (0.13 and 0.28 eV), whose searches probably found different products. The other 2 weren't compared. RPBE has no dispersion term, so can put a state that dispersion binds, as it does a large adsorbed molecule, far too high. The methods' agreement is therefore also counted without it. A member's note names its product. In a plain one just one of the gas's bonds has parted, no halogen has taken the site of one of the surface's anions, and no two of those have bonded. A product that has reacted further can lie far lower, and so doesn't compare with plain ones."], "members": [{"member": "Br₂", "note": "Its own record lists a doubt. One of its states has no gap, and so no true spin state. Its path ends as Br (on 1 Ga) + Br (on 1 In). It's to the lowest product found, which is at another bond or site than the path. The path's own is -2.14 eV in r²SCAN+rVV10. The lowest product found with no halogen in an anion's site and no new bond between anions is Br (on 1 As) + Br (on 1 Ga). DFT also met a lower product, in which the surface's As34 and As51 have bonded, for a reaction energy of -3.25 eV in r²SCAN+rVV10.", "r²SCAN+rVV10": -2.99, "HSE06-D3(BJ)": -3.13, "rev-vdW-DF2": -2.75, "RPBE": -2.07}, {"member": "CF₄", "note": "Its own record lists a doubt. Its path ends as CF₃ (on 1 As) + F (on 1 In). It's to the lowest product found, which is at another bond or site than the path. The path's own is -0.27 eV in r²SCAN+rVV10. The lowest product found with no other bond of the gas parted is CF₃ (on 1 As) + F (on 1 Ga).", "r²SCAN+rVV10": -0.9, "HSE06-D3(BJ)": -0.77, "rev-vdW-DF2": -0.86, "RPBE": -0.33}, {"member": "CHF₃", "note": "Its own record lists a doubt. Its path ends as CHF₂ (on 1 As) + F (on 1 Ga). It's to the lowest product found, which is at another bond or site than the path. The path's own is -0.72 eV in r²SCAN+rVV10. The lowest product found with no other bond of the gas parted is another form of CHF₂ (on 1 As) + F (on 1 Ga).", "r²SCAN+rVV10": -0.9, "HSE06-D3(BJ)": -0.79, "rev-vdW-DF2": -0.81, "RPBE": -0.29}, {"member": "CH₂F₂", "note": "Its own record lists a doubt. Its path ends as CH₂F (on 1 As) + F (on 1 Ga). It's to the lowest product found, which is at another bond or site than the path. The path's own is -0.99 eV in r²SCAN+rVV10. The lowest product found with no other bond of the gas parted is another form of CH₂F (on 1 As) + F (on 1 Ga).", "r²SCAN+rVV10": -1.26, "HSE06-D3(BJ)": -1.17, "rev-vdW-DF2": -1.11, "RPBE": -0.62}, {"member": "CH₃Cl", "note": "Its own record lists a doubt. Its path ends as CH₃ (on 1 As) + Cl (on 1 In). It's to the lowest product found, which is at another bond or site than the path. The path's own is -1.49 eV in r²SCAN+rVV10. The lowest product found with no other bond of the gas parted is CH₃ (on 1 As) + Cl (on 1 Ga).", "r²SCAN+rVV10": -1.83, "HSE06-D3(BJ)": -1.9, "rev-vdW-DF2": -1.62, "RPBE": -1.04}, {"member": "CH₃F", "note": "Its own record lists a doubt. Its path ends as CH₃ (on 1 As) + F (on 1 Ga). It's to the lowest product found, which is at another bond or site than the path. The path's own is -1.53 eV in r²SCAN+rVV10. The lowest product found with no other bond of the gas parted is another form of CH₃ (on 1 As) + F (on 1 Ga).", "r²SCAN+rVV10": -1.69, "HSE06-D3(BJ)": -1.66, "rev-vdW-DF2": -1.5, "RPBE": -1.08}, {"member": "COF₂", "note": "Its own record lists a doubt. Its path starts from an adduct with the surface, whose forming wasn't followed. Its path ends as COF (on 1 As) + F (on 1 In). It's to the lowest product found, which is at another bond or site than the path. The path's own is -0.85 eV in r²SCAN+rVV10. The lowest product found with no other bond of the gas parted is COF (on 1 As) + F (on 1 Ga).", "r²SCAN+rVV10": -1.36, "HSE06-D3(BJ)": -1.23, "rev-vdW-DF2": -1.27, "RPBE": -0.72}, {"member": "ClF₃", "note": "Its own record lists a doubt. Its path ends as ClF (near the surface, with no covalent bond to it) + F (on 1 As) + F (on 1 In). It's to the lowest product found, which is at another bond or site than the path. The path's own is -4.24 eV in r²SCAN+rVV10. The lowest product also has As50–In53 parted, which its energy includes. r²SCAN+rVV10 chose that product, and in RPBE the record's other one is lower. The lowest product found with no other bond of the gas parted is ClF₂ (on 1 Ga and 1 In) + F (on 1 As and 1 In).", "r²SCAN+rVV10": -4.83, "HSE06-D3(BJ)": -4.62, "rev-vdW-DF2": -4.51, "RPBE": -3.61}, {"member": "Cl₂", "note": "Its own record lists a doubt. Its path ends as Cl (on 1 As) + Cl (on 1 Ga). It's to the lowest product found, which is at another bond or site than the path. The path's own is -2.89 eV in r²SCAN+rVV10. The lowest product found is another form of Cl (on 1 As) + Cl (on 1 Ga).", "r²SCAN+rVV10": -3.42, "HSE06-D3(BJ)": -3.45, "rev-vdW-DF2": -3.16, "RPBE": -2.59}, {"member": "NF₃", "note": "Its own record lists a doubt. Its path ends as F (on 1 In) + NF₂ (on 1 As). It's to the lowest product found, which is at another bond or site than the path. The path's own is -1.84 eV in r²SCAN+rVV10. The lowest product found with no other bond of the gas parted is F (on 1 Ga) + NF₂ (on 1 As).", "r²SCAN+rVV10": -2.59, "HSE06-D3(BJ)": -2.44, "rev-vdW-DF2": -2.46, "RPBE": -1.89}, {"member": "PF₃", "note": "Its own record lists a doubt. Its path ends as F (on 1 Ga) + PF₂ (on 1 As). It's to the lowest product found, which is at another bond or site than the path. The path's own is -0.16 eV in r²SCAN+rVV10. The lowest product found with no other bond of the gas parted is another form of F (on 1 Ga) + PF₂ (on 1 As).", "r²SCAN+rVV10": -0.38, "HSE06-D3(BJ)": -0.44, "rev-vdW-DF2": -0.3, "RPBE": 0.23}, {"member": "SF₄", "note": "Its own record lists a doubt. Its path ends as F (on 1 Ga) + SF₃ (on 1 As). It's to the lowest product found, which is at another bond or site than the path. The path's own is -0.89 eV in r²SCAN+rVV10. The lowest product found with no other bond of the gas parted is another form of F (on 1 Ga) + SF₃ (on 1 As). DFT also met a lower product, in which another of the gas's bonds is stretched by over a fifth, for a reaction energy of -1.95 eV in r²SCAN+rVV10.", "r²SCAN+rVV10": -1.84, "HSE06-D3(BJ)": -1.78, "rev-vdW-DF2": -1.78, "RPBE": -1.06}, {"member": "SOCl₂", "note": "Its own record lists a doubt. Its path ends as Cl (on 1 Ga) + SOCl (on 1 As). It's to the lowest product found, which is at another bond or site than the path. The path's own is -1.86 eV in r²SCAN+rVV10. The lowest product found with no other bond of the gas parted is Cl (on 1 In) + SOCl (on 1 As and 1 In).", "r²SCAN+rVV10": -2.17, "HSE06-D3(BJ)": -2.31, "rev-vdW-DF2": -1.97, "RPBE": -1.01}, {"member": "XeF₂", "note": "Its own record lists a doubt. Its path ends as F (on 1 Ga) + XeF (near the surface, with no covalent bond to it).", "r²SCAN+rVV10": -1.32, "HSE06-D3(BJ)": -1.31, "rev-vdW-DF2": -1.04, "RPBE": -0.85}], "agreement": {"margin": 0.03, "all methods but RPBE": {"on_each_member's_sign": {"agree": 14, "disagree": 0}, "on_each_pair's_order": {"agree": 87, "disagree": 3, "too_close_to_tell": 1}}, "all methods": {"on_each_member's_sign": {"agree": 13, "disagree": 1}, "on_each_pair's_order": {"agree": 82, "disagree": 6, "too_close_to_tell": 3}}, "HSE06-D3(BJ) against r²SCAN+rVV10": {"on_each_member's_sign": {"agree": 14, "disagree": 0}, "on_each_pair's_order": {"agree": 88, "disagree": 1, "too_close_to_tell": 2}, "mean_difference": 0.0343, "mean_absolute_difference_as_percent_of_the_mean_size": 4.9, "mean_absolute_difference_in_changes_between_members_as_percent_of_their_mean_size": 9.9}, "rev-vdW-DF2 against r²SCAN+rVV10": {"on_each_member's_sign": {"agree": 14, "disagree": 0}, "on_each_pair's_order": {"agree": 88, "disagree": 1, "too_close_to_tell": 2}, "mean_difference": 0.167, "mean_absolute_difference_as_percent_of_the_mean_size": 8.5, "mean_absolute_difference_in_changes_between_members_as_percent_of_their_mean_size": 8.0}, "RPBE against r²SCAN+rVV10": {"on_each_member's_sign": {"agree": 13, "disagree": 1}, "on_each_pair's_order": {"agree": 83, "disagree": 4, "too_close_to_tell": 4}, "mean_difference": 0.754, "mean_absolute_difference_as_percent_of_the_mean_size": 38.4, "mean_absolute_difference_in_changes_between_members_as_percent_of_their_mean_size": 18.4}}}]}